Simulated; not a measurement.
{"formula": "Ta2Ga3Al3", "space_group": "P-4m2", "property": "plasma frequency and Fermi velocity", "method": {"name": "r²SCAN", "program": "The DFT code and BoltzTraP2 26.3.1", "known_error": "In our tests on 28 metals, its plasma frequencies missed the measured ones by 13% in the median and were mostly too high, most of all in the magnets Fe and FeSn, at 1.7 and 2.6 times the measured."}, "notes": ["BoltzTraP2 interpolated the bands from 165 irreducible k-points. The sums over the Fermi surface are at 300 K, without spin–orbit coupling. The plasma frequency is Drude's, unscreened. All electrons are taken to have one mean free path λ, which isn't calculated. Correlations that make electrons heavier are left out."], "structure": {"cell": {"a": 3.804, "c": 8.614}, "sites": [["Ta", "2g", 0, 0.5, 0.2497], ["Ga", "1a", 0, 0, 0], ["Ga", "2g", 0, 0.5, 0.7428], ["Al", "1b", 0.5, 0.5, 0], ["Al", "1c", 0.5, 0.5, 0.5], ["Al", "1d", 0, 0, 0.5]], "relaxed_in": "r²SCAN", "starting_structure": "a calculated one, made by putting other elements into a structure from the Materials Project or the Crystallography Open Database and relaxing it with the learned potential PET-OMat"}, "values": {"plasma_frequency_eV": 1.88, "rms_fermi_velocity_1e5_m_per_s": 3.88, "resistivity_times_mean_free_path_1e-16_ohm_m2": 62.8, "lowest_plasma_frequency_eV": 1.62, "highest_plasma_frequency_eV": 2.0, "resistivity_times_mean_free_path_along_best_axis_1e-16_ohm_m2": 58.2, "resistivity_times_mean_free_path_along_worst_axis_1e-16_ohm_m2": 74.4}, "ground_state": {"method": "r²SCAN", "program": "dft", "energy_above_hull_meV_per_atom": 0, "magnetic_order": "none"}, "notes_on_the_results": {"notes": ["The plasma frequency is 2.00 eV in the ab plane and 1.62 along c, with a root mean square of 1.88. On their own k-mesh, these sums have 0.14 states per eV and atom at the Fermi level.", "The resistivity times λ is 58.2 × 10⁻¹⁶ Ω m² in the ab plane and 74.4 along c, with a harmonic mean of 62.8."]}, "run_times": {"this_property": ["r²SCAN single point with band energies, 2 runs (8 atoms, 384 k-points): 17 s (bands at 72 k-points) and 19 s (bands at 165 k-points) on 4 vCPUs (AMD EPYC).", "r²SCAN single point with band energies (8 atoms, 384 k-points, bands at 320 k-points): 10 s on 16 vCPUs (AMD EPYC).", "BoltzTraP2, band interpolation and Boltzmann transport, 2 runs (8 atoms, 4 bands): 4 s (72 irreducible k-points) and 4 s (165 irreducible k-points) on 4 vCPUs (AMD EPYC).", "Together these used 5.6 vCPU-minutes."]}}